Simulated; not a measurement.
{"formula": "BiHgTeI", "space_group": "P3m1", "property": "relaxed structure and formation energy", "method": {"name": "r²SCAN+rVV10", "program": "dft", "known_error": "On layered crystals in our tests, it missed measured formation enthalpies by 0.08 eV per atom and volumes by 1.9% on average. Its competing phases and elements may have used any of our builds. Put on one zero, their energies agreed within 0.13 meV per atom in nine of ten, but about one magnetic run in fifty ended in another state."}, "notes": ["The values with spin–orbit coupling rest on a further run, with no atom moved. All the others leave it out. In our tests on four compounds of Pb, formation energies lay 0.12 eV per atom below measured enthalpies on average without the coupling, and 0.03 below with it.", "The hull is built from a list of measured and predicted phases of these elements, in the same method. Most of those were relaxed by a learned potential and then loosely by DFT, which in a few left the potential's cell as it was.", "Without spin–orbit coupling, which lowers free atoms of Tl, Pb, Bi and Po, the cohesive energy is too high.", "Our list of phases has no other structure of this formula, so none was compared.", "Its two gaps alone don't show whether spin–orbit coupling has inverted the bands.", "Without spin–orbit coupling, the gap in r²SCAN+rVV10 of a compound of Pb, Bi or Po can be far wider than the real one, as it is in PbTe and Bi₂Te₃.", "With spin–orbit coupling a gap in r²SCAN+rVV10 is usually too narrow, unless the bands are inverted, so it needn't be nearer the real one than the gap without."], "structure": {"cell": {"a": 4.305, "c": 10.152}, "sites": [["Bi", "1a", 0, 0, 0], ["Hg", "1b", "1/3", "2/3", 0.437], ["Te", "1c", "2/3", "1/3", 0.1714], ["I", "1b", "1/3", "2/3", 0.7913]], "relaxed_in": "r²SCAN+rVV10", "before_relaxation": {"source": "a calculated one from the Alexandria database", "space_group": "P3m1", "cell": {"a": 4.403, "c": 10.856}, "sites": [["Bi", "1a", 0, 0, 0], ["Hg", "1b", "1/3", "2/3", 0.4396], ["Te", "1c", "2/3", "1/3", 0.1586], ["I", "1b", "1/3", "2/3", 0.8082]]}}, "values": {"formation_energy_eV_per_atom": -0.2, "energy_above_hull_meV_per_atom": 107, "cohesive_energy_eV_per_atom": 2.01, "band_gap_eV": 1.39, "gap_is_direct": true, "least_direct_gap_eV": 1.39, "density_g_per_cm3": 6.77, "volume_Å3_per_atom": 40.74, "magnetic_order": "none", "formation_energy_with_spin_orbit_eV_per_atom": -0.124, "band_gap_with_spin_orbit_eV": 0.36, "least_direct_gap_with_spin_orbit_eV": 0.36, "dimensions_of_bonding": 2, "is_polar": true, "nearest_neighbours_Å": {"Bi–Te": 3.03, "Bi–I": 3.27, "Hg–I": 3.6}, "neighbours": {"Bi": "3 Te at 3.03 Å and 3 I at 3.27 Å [BiTe₃I₃ octahedron, angles 82 to 93°]", "Hg": "1 I at 3.60 Å", "Te": "3 Bi at 3.03 Å", "I": "3 Bi at 3.27 Å and 1 Hg at 3.60 Å"}, "shortest_distances_of_other_pairs_Å": {"Hg–Te": 3.67}, "lowest_mixture_of_other_formulas": [{"formula": "BiTeI", "space_group": "P3m1", "share_of_atoms": 0.75, "formation_energy_eV_per_atom": -0.41, "structure_is_from": "the Materials Project"}, {"formula": "Hg", "share_of_atoms": 0.25}], "energy_above_that_mixture_meV_per_atom": 107}, "notes_on_the_results": {"notes": ["DFT reaches this structure both by itself and after a learned potential has taken the relaxation's first steps. No distortion of lower symmetry was looked for, except any that an order of spins or orbitals brings, so the crystal may be unstable against one.", "Through its 3 Te and 3 I, Bi shares edges with 6 Bi. That count leaves out Hg.", "The strongest bonds, judged by their lengths, form layers, and the shortest contact between those is Hg–Te at 3.67 Å.", "The formation energy is relative to rhombohedral Bi, solid Hg, trigonal Te and solid I₂.", "No moments survive from a start with parallel spins.", "The band gap is direct, at Γ."]}, "run_times": {"relaxation_and_ground_state": ["The learned potential PET-MAD, first guess at the structure, which DFT may not use (4 atoms): 9 s on 4 vCPUs (Intel Xeon).", "r²SCAN+rVV10 single point, 3 runs (4 atoms): from 4 s (50 k-points) to 15 s (75 k-points, spin-polarised) on 4 vCPUs, summing to 29 s.", "r²SCAN+rVV10 relaxation, 4 runs (4 atoms): from 5 s (50 k-points, 2 steps) to 17 s (81 k-points, 7 steps) on 4 vCPUs, summing to 49 s.", "r²SCAN+rVV10 single point with band energies, 3 runs (4 atoms, 81 k-points): from 8 s (bands at 4 k-points) to 14 s (bands at 57 k-points) on 4 vCPUs (Intel Xeon), summing to 31 s.", "r²SCAN+rVV10+SOC single point with band energies (4 atoms, 50 k-points, bands at 10 k-points): 8 s on 4 vCPUs (AMD EPYC).", "r²SCAN+rVV10+SOC single point with band energies (4 atoms, 50 k-points, with a search for the band edges over many further k-points): 11 s on 16 vCPUs (AMD EPYC).", "Together these used 11 vCPU-minutes."]}}